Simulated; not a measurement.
{"formula": "HgCd2Te3", "space_group": "Cmc2_1", "property": "point defect", "of": {"defect": "interstitial H"}, "method": {"name": "HSE06 supercell at one k-point, with the atoms held where r²SCAN+rVV10 left them after a search in PBEsol, and corrected for its size", "program": "VASP 6.6.1, with our DFT code for the band gap and the permittivities, and pydefect 0.10.1 for the correction", "known_error": "Hydrogen's levels were 0.09 eV from measured ones on average in eight semiconductors."}, "notes": ["Charges from +1 to −1 were calculated, in a supercell of 48 atoms whose images lie 11.0 Å apart. There, at one mean-value k-point, away from Γ, VASP relaxed twelve defect structures with PBEsol, and then, with r²SCAN+rVV10, the best at each charge that the defect held. A relaxation stops, often at its first step in the second functional, once it is predicted to gain under 4 meV more in the first or 8 meV in the second, and that gain is counted. One that runs out of steps may have up to 50 meV left. The size correction (after Kumagai and Oba) uses a static permittivity of 12.5 to 13.5 by axis.", "Only its likeliest places were calculated, so a lower one may have been missed. Only the nearest neighbours are listed, so longer bonds may be left out.", "A shallow level's depth isn't the hybrid's own, since the model takes its mass and permittivity from the study in r²SCAN.", "The remaining notes are on the crystal's structure and ground state.", "The ground state's two gaps alone don't show whether spin–orbit coupling has inverted the bands.", "Without spin–orbit coupling, a narrow gap in r²SCAN+rVV10 of a compound of Sb, Te, Hg or Tl can be too wide as well as too narrow.", "With spin–orbit coupling a gap in r²SCAN+rVV10 is usually too narrow, unless the bands are inverted, so it needn't be nearer the real one than the gap without."], "caution": "Some of these results are doubtful; see the notes after them.", "structure": {"cell": {"a": 13.802, "b": 7.971, "c": 7.563}, "sites": [["Hg", "4a", 0, 0.1668, 0], ["Cd", "8b", 0.1669, 0.3333, 0.4988], ["Te", "4a", 0, 0.167, 0.374], ["Te", "8b", 0.1669, 0.3338, 0.8723]], "relaxed_in": "r²SCAN+rVV10", "starting_structure": "a calculated one from the Open Quantum Materials Database"}, "values": {"host_band_gap_eV": 1.06, "stable_charges": [1, 0], "transition_levels": [{"charges": "+1/0", "above_valence_band_eV": 1.06, "below_conduction_band_eV": 0.0, "kind": "shallow donor"}]}, "ground_state": {"method": "r²SCAN+rVV10", "program": "our DFT code", "energy_above_hull_meV_per_atom": 8, "magnetic_order": "none"}, "notes_on_the_results": {"notes": ["VASP then ran HSE06 on three of the defect's structures and on the perfect cell, with the atoms held. Those are the states that were stable in r²SCAN or might become so, and the hybrid hasn't tested any other charge. The valence-band top is the perfect cell's highest level, moved by r²SCAN's step from its k-point to the true top, and the gap of 1.1 eV is HSE06's by our DFT code. These values leave out spin–orbit coupling, which narrows the ground state's gap by 0.25 eV.", "As the Fermi level rises through the gap, the defect's charge goes from +1 to 0. (+1/0) is shallow: no deeper state of its electron was found, and a hydrogen-like model with a calculated band mass of 0.082 free-electron masses binds it by under 0.01 eV. No negative state was found to be stable in the gap (though the crossing (+1/−1) lies only 0.11 eV inside the conduction band).", "Counting from the valence-band top, the study from r²SCAN+rVV10's energies, in the same gap, has (+1/−1) at 0.99 eV.", "At a charge of +1, it has 1 Te at 1.68 Å.", "Another form of this crystal is 4 meV per atom lower, so this one may be unstable to a distortion that this supercell can't hold."]}, "run_times": {"this_property": ["Our DFT code, r²SCAN single point, 2 runs (12 atoms): 16 s (3×3×3 k-mesh) and 32 s (90 k-points) on 4 vCPUs (AMD EPYC).", "Our DFT code, r²SCAN single point with band energies (12 atoms, 60 k-points, bands at 70 k-points): 29 s on 16 vCPUs (AMD EPYC).", "Our DFT code, r²SCAN single point with band energies (12 atoms, 60 k-points, bands at 4 k-points): 26 s on 4 vCPUs (AMD EPYC).", "Our DFT code, HSE06 single point (12 atoms, 36 k-points): 2.9 min on 16 vCPUs (AMD EPYC).", "Our DFT code, r²SCAN single point with band energies (12 atoms, 60 k-points, bands at 4 k-points): 28 s on 4 vCPUs (AMD EPYC).", "Our DFT code, r²SCAN DFPT Γ-point phonons, permittivity and Born charges with their ground state (12 atoms, 90 k-points, further k-points of its own for the field's response): 3.2 min on 16 vCPUs (AMD EPYC).", "pydefect, finite-size charge corrections, 18 runs: 2 to 3 s each on 4 vCPUs, summing to 40 s.", "Its runs, timed or not, include those on the perfect crystal, and the semilocal search for the defect's structures."]}}